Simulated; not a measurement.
{"formula": "K2Pd3NpS6", "space_group": "Fmmm", "property": "Mössbauer parameters", "of": {"nucleus": "237Np"}, "method": {"name": "r²SCAN", "program": "dft", "known_error": "In our tests its isomer shifts missed 6 measured ones by 6 mm/s on average, of a range of 92."}, "notes": ["The parameters are for atoms at rest. They are calculated with harder PAW data than usual. Velocities are for the γ ray of 59.54 keV. The coupling is eQVzz, for the ground level's tabulated quadrupole moment Q of +3886 mb (Stone, IAEA, INDC(NDS)-0833, 2021).", "The isomer shift is against NpAl₂, from the density at the nucleus by a straight line that is fitted to the measured shifts of 6 sites. So few sites, of which only one is in a metal, make the known error itself unsure. The one of Np(VI) was missed by 16 mm/s when it was left out of the fit. We haven't compared this nucleus's calculated couplings with measured ones.", "Spin–orbit coupling is left out, which can move the gradients at and beside Np. In our tests it moved some heavy elements' by next to nothing, and Bi's in Bi₂Se₃ by over half.", "The gradients are those of the magnetic state, whose order, uneven filling of the orbitals or slight distortion can give a site a gradient or an asymmetry that the structure's symmetry forbids.", "The remaining notes are on the crystal's structure and ground state.", "A partly filled 5f shell has several states in r²SCAN, and a calculation can end in one that is up to 0.1 eV per atom above the lowest, with another gap and another ranking of the magnetic orders.", "The ground state's moments on neptunium are the spins alone, without the orbital moments that spin–orbit coupling brings. The real moments on neptunium, and their order, may be quite different, or they may vanish.", "r²SCAN puts the filled 5f levels of neptunium too high and the empty ones too low, so the real gap may be much wider than r²SCAN's.", "r²SCAN can choose the wrong magnetic order, or give one to a crystal that really has none."], "structure": {"cell": {"a": 9.733, "b": 14.165, "c": 16.772}, "sites": [["K", "8f", 0.25, 0.25, 0.25], ["K", "8h", 0, 0.2071, 0], ["Pd", "8g", 0.3281, 0, 0], ["Pd", "16n", 0.1619, 0, 0.1562], ["Np", "8i", 0, 0, 0.3277], ["S", "16m", 0, 0.1155, 0.1961], ["S", "32p", 0.1881, 0.1136, 0.3986]], "relaxed_in": "r²SCAN", "starting_structure": "a guess, made by putting other elements into another crystal's structure, and relaxing or resizing it with learned potentials"}, "values": {"sites": {"Np": {"isomer_shift_mm_per_s": -5, "quadrupole_coupling_mm_per_s": null}}}, "ground_state": {"method": "r²SCAN", "program": "dft", "energy_above_hull_meV_per_atom": 0, "magnetic_order": "antiferromagnetic"}, "notes_on_the_results": {"notes": ["At Np the calculation gives a quadrupole coupling eQVzz of −27.78 mm/s, from Vzz = −14.2 along b and η = 0.08, with Vzz in 10²¹ V/m².", "No quadrupole coupling is given as a value, since the f shell may be partly filled, and this calculation can't be relied on for which of its orbitals are filled.", "No hyperfine field is given, since at Np it usually comes mostly from the 5f electrons' orbital moment, which needs spin–orbit coupling."]}, "run_times": {"this_property": ["r²SCAN single point with electric field gradients (24 atoms, 72 k-points, spin-polarised, 800 eV cutoff): 6.3 min on 16 vCPUs (Intel Xeon)."]}}